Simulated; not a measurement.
{"title": "Selective deposition: the packing of a layer of BuCCH [1-hexyne] on bare Cu(111)", "series": [{"series": "Selective deposition: a layer of BuCCH [1-hexyne] on each surface", "what_changes": "the surface"}, {"series": "Selective deposition: a layer of each inhibitor on bare Cu(111)", "what_changes": "the inhibitor"}], "layer": "a layer of C₆H₉ from BuCCH, held by C–Cu bonds", "equation": "BuCCH → C₆H₉* + ½ H₂", "notation": "A star marks what is bound to the surface.", "method": {"slab": "The slab was cut from the bulk crystal, with 4 atomic layers. The lowest 2 are held at the bulk's places. Its pattern was then repeated in a wider cell. For this record DFT relaxed all but the 54 held atoms of the slab's 108 (Cu₁₀₈), in a periodic cell of 13.08 by 13.08 Å at 120° (1.48 nm²) that is 27.5 Å high.", "dft": "Plane-wave PAW DFT, with a cutoff of 510 eV (around which the plane waves fade out), a 2×2 mesh of k-points shifted from Γ by 0.5 and 0.5 of a step, Gaussian smearing of 0.2 eV and a dipole correction. Each gas is one molecule in a box, at the same cutoff. Structures were converged on r²SCAN+rVV10's own forces, nearly always to 0.04 eV/Å, and to 0.1 unless a doubt says otherwise, by our optimiser, in which a learned potential only chooses the next point. Each energy is then a single point with a search for lower electronic states, magnetic ones included. The values in optB88-vdW, rev-vdW-DF2 and RPBE are such single points on r²SCAN+rVV10's structures, and not those methods' own minima or saddles. RPBE has no dispersion term, so can put a state that dispersion binds, as it does a large adsorbed molecule, far too high.", "form": "Its form is the product of a first reaction on the clean face: scission of its C–H bond. Our rule on r²SCAN+rVV10's rates picked it as the likeliest to last, of the forms that were calculated. The hydrogen that it leaves on the face is taken to go as H₂, with no barrier calculated. The fragment may well go on to lose more, which this layer leaves out.", "search": "Molecules were added one at a time, from 981 starts in all, which the potential PET-MAD (PET-MAD-S 1.6, learned from r²SCAN without spin), with D3(BJ) added, relaxed and ranked. The molecules could change their sites, and evenly spaced starts were tried too. The best were also annealed from 450 K with a second learned potential. At each listed coverage DFT took a few steps from the best few of each search, and relaxed the lowest. A lower packing may exist.", "lower_forms": "In r²SCAN+rVV10, the search for a precursor's reactions on this layer found the cell with 8 molecules 0.17 eV lower and the layer with a hole 0.22 eV lower. DFT relaxed each such form, in which molecules or protons have moved. The energies below are the lowest forms', but the structures, their other properties and the run times are the first search's. RPBE wasn't run on all those forms, so some energies lack it."}, "known_errors": ["This method's transition states missed our check against measurements: r²SCAN+rVV10 put 18 of 19, mostly of small molecules on silicon and metals, lower against the gas than experiments do, and was off by 0.38 eV on average (76% of their mean size, or 3.7 decades in a rate at 250 °C), and rev-vdW-DF2 by 0.30 eV (59%). A second check judged r²SCAN+rVV10's mean errors by pass marks that we fixed beforehand. Its measurements are mostly of small molecules, and its desorptions mostly of weakly bound ones, near 200 K. The 55 free-energy barriers to desorption from metals were 22% off, mostly too high, which passes, but is no better than guessing one value for all (rev-vdW-DF2 was 30% off, mostly too low, and misses). Without Au and Ag r²SCAN+rVV10's error is 32%, which would miss. The 31 on bare oxides and graphite were 18% off, which passes (rev-vdW-DF2 was 29% off, and misses). The 20 prefactors of desorption were 1.5 decades off, mostly too high, which only just passes, but is no better than guessing one value for all. The 16 free-energy barriers to a first reaction on metals were 26% off, mostly too low, which misses (rev-vdW-DF2 was 26% off, mostly too low, and misses). The 14 free-energy barriers to a layer's decomposition on metals were 51% off, mostly too high, which misses, and is no better than guessing one value for all (rev-vdW-DF2 was 50% off, and misses). The worst was four times too high, in a perfect layer that left its fragments no free site, and 3 more layers gave no value. The 10 chances that a precursor reacts at a collision were 4.2 decades off, too high in 8, which misses, and is no better than guessing one value for all (rev-vdW-DF2 was 4.0 decades off, too high in 8, and misses). About half of those references are our estimates from the dose that saturates a face, whereas the calculation is for its best site. The 12 chances that H₂ or CH₄ reacts at a collision with a metal were 1.6 decades off, too high in 12, which passes (rev-vdW-DF2 was 1.0 decades off, too high in 10, and passes). The 43 full layers' densities were 27% off, which misses. On metals the outcome was right for 42 of 43 molecules that react on heating, and 18 of 27 that leave whole, which misses. Another 5 of its slowest cases hadn't ended. No rate was checked for a precursor of Mo, Ru or Hf, on a native oxide, or for any precursor on a layer.", "Of 30 random early layers that were searched again, twice as hard and from another seed, 28 (nine on conductors) were compared in r²SCAN+rVV10, as the other two had since been given another form. The full layer's count changed in 10 (36%), by one molecule in seven and by two in three, so its density is rough. At the same coverage the mean energy of adding moved by 0.05 eV on average (4% of its mean size), either way. The first molecule's moved by over 0.1 eV in five, and by 0.69 eV (32%) at most.", "Every molecule takes one form, that of the first on the clean face, and counts only if it lies about as close to the face as that. Later reactions, such as further bonds to the face or cross-links, are left out, as are the barriers to adding each molecule. The cell holds a whole number of molecules, so the density comes in steps of 0.67 per nm². A real layer has disorder and gaps that so small a cell can't show.", "Energies are electronic ones, extrapolated to no smearing, with no zero-point, thermal or entropy terms and no spin–orbit coupling. They hold for this slab and coverage, and the slab's size wasn't varied for this case.", "These are calculated steps on ideal slabs, and no forecast of whether or where a film grows, even where the methods agree. A rule that we built on such steps called 22 of 50 published cases of selective deposition rightly (44%), where always saying “no selectivity” gets 25."], "coverages": {"about": "An energy of adding is the equation's, for each molecule that was added since the row before, and is negative where that is favourable. Heights are those of each molecule's top atom above the clean face's four highest heavy atoms. The hidden share and the widest opening (a circle's diameter) are of the molecules' van der Waals spheres, seen from straight above. The spacing is the mean distance to the nearest molecule's foot. Charges are Bader's, for each molecule's largest fragment. All but the energies are r²SCAN+rVV10's.", "in_order": [{"molecules": 0, "per_nm2": 0.0, "dipole_e_Å": 0.01, "work_function_eV": 4.95}, {"molecules": 1, "per_nm2": 0.7, "energy_of_adding_eV": {"r²SCAN+rVV10": -1.28, "rev-vdW-DF2": -0.9, "optB88-vdW": -0.93, "RPBE": 0.27}, "bonds_to_the_face": {"C–Cu": {"for_each_molecule": 4.0, "mean_Å": 2.08}}, "heights_Å": [4.4], "spacing_Å": 13.1, "hidden_share": 0.23, "widest_opening_Å": 8.6, "charge_e": -0.49, "dipole_e_Å": 0.54, "work_function_eV": 4.29}, {"molecules": 2, "per_nm2": 1.3, "bonds_to_the_face": {"C–Cu": {"for_each_molecule": 4.0, "mean_Å": 2.08}}, "heights_Å": [4.5, 4.5], "spacing_Å": 5.0, "hidden_share": 0.45, "widest_opening_Å": 6.3, "charge_e": -0.51, "dipole_e_Å": 0.87, "work_function_eV": 3.89}, {"molecules": 3, "per_nm2": 2.0, "bonds_to_the_face": {"C–Cu": {"for_each_molecule": 3.0, "mean_Å": 2.02}}, "heights_Å": [4.4, 4.4, 4.4], "spacing_Å": 4.4, "hidden_share": 0.65, "widest_opening_Å": 3.8, "charge_e": -0.52, "dipole_e_Å": 1.15, "work_function_eV": 3.55}, {"molecules": 4, "per_nm2": 2.7, "bonds_to_the_face": {"C–Cu": {"for_each_molecule": 3.5, "mean_Å": 2.06}}, "heights_Å": [4.5, 4.5, 4.6, 4.9], "spacing_Å": 3.8, "hidden_share": 0.89, "widest_opening_Å": 1.3, "charge_e": -0.53, "dipole_e_Å": 1.32, "work_function_eV": 3.34}, {"molecules": 5, "per_nm2": 3.4, "bonds_to_the_face": {"C–Cu": {"for_each_molecule": 3.2, "mean_Å": 2.04}}, "heights_Å": [4.5, 4.6, 5.0, 5.9, 6.0], "spacing_Å": 4.3, "hidden_share": 0.96, "widest_opening_Å": 0.8, "charge_e": -0.52, "dipole_e_Å": 1.48, "work_function_eV": 3.15}, {"molecules": 6, "per_nm2": 4.0, "bonds_to_the_face": {"C–Cu": {"for_each_molecule": 3.8, "mean_Å": 2.08}}, "heights_Å": [5.8, 5.9, 5.9, 6.0, 6.2, 6.2], "spacing_Å": 4.2, "hidden_share": 1.0, "widest_opening_Å": 0.4, "charge_e": -0.53, "dipole_e_Å": 1.56, "work_function_eV": 3.04}, {"molecules": 7, "per_nm2": 4.7, "bonds_to_the_face": {"C–Cu": {"for_each_molecule": 3.7, "mean_Å": 2.07}}, "heights_Å": [5.2, 6.6, 7.1, 7.1, 7.4, 7.5, 7.8], "spacing_Å": 3.9, "hidden_share": 0.99, "widest_opening_Å": 0.6, "charge_e": -0.55, "dipole_e_Å": 1.63, "work_function_eV": 2.94}, {"molecules": 8, "per_nm2": 5.4, "energy_of_adding": "In r²SCAN+rVV10 it's -0.98 eV between the first search's packings, and -1.16 between the lowest forms found. What lowered one of the two cells may lower the other too, so it probably lies between those.", "bonds_to_the_face": {"C–Cu": {"for_each_molecule": 3.2, "mean_Å": 2.05}}, "heights_Å": [5.1, 7.5, 7.8, 7.9, 8.2, 8.2, 8.2, 8.4], "spacing_Å": 3.9, "hidden_share": 0.99, "widest_opening_Å": 0.6, "charge_e": -0.53, "dipole_e_Å": 1.86, "work_function_eV": 2.67}, {"molecules": 9, "per_nm2": 6.1, "is": "the full layer", "bonds_to_the_face": {"C–Cu": {"for_each_molecule": 3.0, "mean_Å": 2.05}}, "heights_Å": [8.3, 8.3, 8.3, 8.3, 8.3, 8.3, 8.3, 8.3, 8.3], "spacing_Å": 4.4, "hidden_share": 0.98, "widest_opening_Å": 0.3, "charge_e": -0.53, "dipole_e_Å": 2.0, "work_function_eV": 2.5}, {"molecules": 10, "per_nm2": 6.7, "is": "one more than the full layer", "bonds_to_the_face": {"C–Cu": {"for_each_molecule": 3.1, "mean_Å": 2.04}}, "heights_Å": [7.8, 8.2, 8.2, 8.3, 8.3, 8.3, 8.4, 8.4, 8.4, 8.8], "spacing_Å": 3.6, "hidden_share": 1.0, "widest_opening_Å": 0.2, "charge_e": -0.53, "dipole_e_Å": 1.99, "work_function_eV": 2.51}]}, "full_layer": {"criterion": "By our own criterion the layer is full once further molecules would each gain over 0.8 eV less than the first, on average. That is, roughly and within bounds of our own, how much more weakly a molecule could bind and still be taken up and stay at 200 °C.", "molecules": 9, "per_nm2": 6.1, "count_by_each_method_among_the_listed_coverages": {"r²SCAN+rVV10": 9, "rev-vdW-DF2": 9, "optB88-vdW": 9}}, "values": [{"quantity": "the energy of adding the first molecule", "eV": {"r²SCAN+rVV10": -1.28, "rev-vdW-DF2": -0.9, "optB88-vdW": -0.93, "RPBE": 0.27}, "agreement": "The slab's 3 methods with dispersion agree on the sign, and span 0.38 eV, or 30% of r²SCAN+rVV10's value. RPBE, without dispersion, has the opposite sign to r²SCAN+rVV10."}, {"quantity": "the mean energy of adding a molecule, up to the full layer", "eV": {"r²SCAN+rVV10": -1.18, "rev-vdW-DF2": -0.89, "optB88-vdW": -1.02, "RPBE": 0.36}, "agreement": "The slab's 3 methods with dispersion agree on the sign, and span 0.29 eV, or 25% of r²SCAN+rVV10's value. RPBE, without dispersion, has the opposite sign to r²SCAN+rVV10."}], "notes": ["On a 3×3 mesh of k-points, r²SCAN+rVV10 moves the first molecule's energy by -0.03 eV (2%).", "On a 3×3 mesh of k-points, r²SCAN+rVV10 moves the full layer's mean energy by -0.01 eV (1%)."], "structure": {"about": "The full layer as r²SCAN+rVV10 relaxed it, in Å, without the hydrogens on carbon. The vacuum lies along +z.", "cell_in_the_plane": [[13.08, 0.0], [-6.54, 11.33]], "molecules": ["C 2.26 8.69 13.60; C 1.98 9.40 14.58; C 1.64 10.19 15.74; C 2.05 9.51 17.05; C 1.64 10.29 18.29; C 2.04 9.62 19.59", "C 6.62 1.13 13.60; C 6.33 1.85 14.58; C 6.00 2.64 15.74; C 6.41 1.95 17.05; C 5.99 2.74 18.29; C 6.40 2.06 19.59", "C 4.44 4.91 13.60; C 4.15 5.62 14.58; C 3.81 6.41 15.74; C 4.23 5.73 17.05; C 3.81 6.52 18.29; C 4.23 5.84 19.59", "C 6.62 8.69 13.60; C 6.34 9.40 14.58; C 6.00 10.19 15.74; C 6.41 9.50 17.05; C 6.00 10.29 18.29; C 6.40 9.61 19.59", "C 10.98 1.13 13.60; C 10.70 1.85 14.58; C 10.36 2.64 15.74; C 10.77 1.95 17.05; C 10.36 2.74 18.29; C 10.76 2.06 19.59", "C 8.80 4.91 13.60; C 8.52 5.63 14.58; C 8.18 6.41 15.74; C 8.59 5.73 17.05; C 8.18 6.52 18.29; C 8.58 5.84 19.59", "C -2.10 8.69 13.60; C -2.39 9.40 14.58; C -2.72 10.19 15.75; C -2.31 9.51 17.06; C -2.72 10.29 18.29; C -2.32 9.61 19.59", "C 2.26 1.13 13.60; C 1.98 1.85 14.58; C 1.64 2.64 15.75; C 2.05 1.95 17.06; C 1.64 2.74 18.29; C 2.04 2.06 19.59", "C 0.08 4.91 13.60; C -0.20 5.63 14.58; C -0.54 6.41 15.75; C -0.13 5.73 17.06; C -0.54 6.52 18.29; C -0.14 5.84 19.59"], "atoms_of_the_face_that_they_are_bonded_to": "Cu -1.45 5.02 12.16; Cu -1.45 2.51 12.15; Cu 0.72 3.78 12.17; Cu 2.91 5.02 12.16; Cu 0.73 1.25 12.16; Cu 2.91 2.52 12.15; Cu 5.08 3.78 12.17; Cu 7.27 5.02 12.16; Cu -5.81 10.07 12.15; Cu 2.90 0.00 12.17; Cu 5.09 1.25 12.16; Cu 7.27 2.51 12.15; Cu 9.44 3.78 12.17; Cu -3.63 8.80 12.16; Cu -1.45 10.07 12.15; Cu 7.26 0.00 12.17; Cu 9.45 1.25 12.16; Cu -3.63 6.29 12.15; Cu -1.46 7.55 12.17; Cu 0.73 8.80 12.16; Cu 2.91 10.07 12.15; Cu 11.62 0.00 12.17; Cu 0.73 6.29 12.15; Cu 2.90 7.55 12.17; Cu 5.09 8.80 12.16; Cu 5.09 6.29 12.15; Cu 7.26 7.55 12.17"}, "run_times": ["search for a layer's packing with the learned potential PET-MAD and D3(BJ), 10 runs (123 to 258 atoms): 418 to 1,597 s each on 32 vCPUs (AMD EPYC, Intel Xeon).", "r²SCAN+rVV10 relaxation, with the learned potential PET-MAD choosing the steps, 3 runs (108 to 228 atoms): 111 to 388 s each on 16 vCPUs (AMD EPYC, Intel Xeon).", "r²SCAN+rVV10 single point, with a search for lower electronic states, 13 runs (108 to 258 atoms): 879 to 3,129 s each on 16 vCPUs (AMD EPYC, Intel Xeon).", "anneals by molecular dynamics, and relaxations with a learned potential, and not DFT, 10 runs (123 to 258 atoms): 130 to 296 s each on one shared H100.", "r²SCAN+rVV10 start of a relaxation, with the learned potential PET-MAD choosing the steps, 50 runs (123 to 258 atoms): 118 to 3,060 s each on 16 vCPUs (AMD EPYC, Intel Xeon).", "r²SCAN+rVV10 relaxation of a molecule in the DFT code, with the learned potential PET-MAD choosing the steps, 2 runs (2 to 16 atoms): 13 to 23 s each on 8 vCPUs (AMD EPYC).", "r²SCAN+rVV10 single point of a molecule in the DFT code, with a search for lower electronic states, 2 runs (2 to 16 atoms): 14 to 41 s each on 8 vCPUs (AMD EPYC).", "search for a layer's weakest molecule with the learned potential PET-MAD and D3(BJ) (243 atoms): 62 s on 16 vCPUs (Intel Xeon).", "rev-vdW-DF2 single point, with a search for lower electronic states, 12 runs (108 to 258 atoms): 425 to 2,848 s each on 16 vCPUs (AMD EPYC, Intel Xeon).", "optB88-vdW single point, with a search for lower electronic states, 12 runs (108 to 258 atoms): 437 to 1,943 s each on 16 vCPUs (AMD EPYC, Intel Xeon).", "RPBE single point, with a search for lower electronic states, 12 runs (108 to 258 atoms): 563 to 1,892 s each on 16 vCPUs (AMD EPYC, Intel Xeon).", "rev-vdW-DF2 single point of a molecule in the DFT code, with a search for lower electronic states, 2 runs (2 to 16 atoms): 14 to 91 s each on 8 vCPUs (AMD EPYC, Intel Xeon).", "optB88-vdW single point of a molecule in the DFT code, with a search for lower electronic states, 2 runs (2 to 16 atoms): 14 to 93 s each on 8 vCPUs (AMD EPYC, Intel Xeon).", "RPBE single point of a molecule in the DFT code, with a search for lower electronic states, 2 runs (2 to 16 atoms): 7 to 45 s each on 8 vCPUs (AMD EPYC, Intel Xeon).", "r²SCAN+rVV10 single point, with a search for lower electronic states, 3 runs (108 to 243 atoms): 902 to 2,111 s each on 32 vCPUs (AMD EPYC, Intel Xeon)."]}